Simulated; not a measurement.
{"formula": "AgHg2InS4", "space_group": "Cm", "property": "electronic permittivity and Born charges", "method": {"name": "HSE06 perturbation theory, with the ions held, on the structure from r²SCAN+rVV10", "program": "dft", "known_error": "In our tests of HSE06 on 19 crystals without moments, the electronic permittivity was typically 2% from the measured one, and at worst 35% too low."}, "notes": ["HSE06, or a U, can also open a gap in a crystal that is really a metal, and an insulator's response then doesn't apply to it.", "The structure's stability wasn't tested in HSE06.", "The remaining notes are on the crystal's structure and ground state.", "The ground state's two gaps alone don't show whether spin–orbit coupling has inverted the bands.", "r²SCAN+rVV10 puts Cu's and Ag's filled d levels too high, so such a compound's gap is typically 0.6 to 1.1 eV too narrow, and can close."], "caution": "Some of these results are doubtful; see the notes after them.", "values": {"electronic_permittivity": null, "refractive_index": null, "principal_refractive_indices": null, "birefringence": null, "reflectance_below_the_gap": null, "electronic_polarisability_Å3_per_formula_unit": null, "electronic_permittivity_tensor": null, "born_charges_e": null}, "structure": {"cell": {"a": 15.122, "b": 4.122, "c": 7.157, "beta": 116.71}, "sites": [["Ag", "2a", 0, 0, 0], ["Hg", "2a", 0.2372, 0, 0.8821], ["Hg", "2a", 0.75, 0, 0.4318], ["In", "2a", 0.4938, 0, 0.464], ["S", "2a", 0.0462, 0, 0.6952], ["S", "2a", 0.3098, 0, 0.2952], ["S", "2a", 0.5638, 0, 0.2175], ["S", "2a", 0.8135, 0, 0.818]], "relaxed_in": "r²SCAN+rVV10", "starting_structure": "a calculated one, made by putting other elements into a structure from the Materials Project or the Crystallography Open Database and relaxing it with the learned potential PET-OMat"}, "ground_state": {"method": "r²SCAN+rVV10", "program": "dft", "energy_above_hull_meV_per_atom": 42, "magnetic_order": "none"}, "notes_on_the_results": {"notes": ["The numbers that follow are only as calculated, and are too unsure to count as results. The response to a field didn't converge with the k-points of our usual mesh, and no finer one was run.", "Electronic permittivity ε∞, with the ions held: 6.56 along b, and from 6.51 to 6.76 in the plane of a and c, with a mean of 6.61. Well below the gap and above the vibrations, the mean gives a refractive index of 2.571, and the birefringence is 0.049.", "Born charges in e, as means over directions, with their range over an element's sites: Ag +1.16, Hg +2.61 to +2.62, In +2.85, S −2.65 to −2.03.", "The crystal has no gap in r²SCAN+rVV10, and a separate run found one of 0.69 eV in HSE06. Band gap in HSE06, with spin–orbit coupling: 0.68 eV, against 0.69 eV without it.", "Where the gap without exact exchange is narrow or closed, as it is here, HSE06's electronic permittivity can be far off."]}, "run_times": {"this_property": ["HSE06 single point (8 atoms, 48 k-points): 25 s on 16 vCPUs (AMD EPYC).", "HSE06 DFPT permittivity and Born charges with their ground state (8 atoms, 48 k-points): 19 min on 16 vCPUs (AMD EPYC).", "Together these used 5.1 vCPU-hours."]}}